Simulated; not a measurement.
{"series": "On bare β-Ga₂O₃(010), one Ga atom takes one CH₃COO after another", "what_changes": "their number", "about": "These values are gathered from the members' own records, and the series may have further members that aren't given here. A pair of members is compared in the methods that have both. The methods disagree on it if two put it in opposite orders, each by more than any stated margin, and it's otherwise too close to tell if one is within that margin. Signs are counted likewise. A percentage is null where the mean size is within the margin. Agreement between methods doesn't show that they're right.", "quantities": [{"quantity": "the energy to take up the last ligand from its acid, in eV", "methods_and_checks": ["A model of a step in thermal atomic layer etching. Materials and reagents are varied systematically, so this pair needn't be a known or workable etch. Each value is the energy of its equation's right side less the left, so a large positive one is a very unfavourable step. What isn't in square brackets is a gas. Each gas is the one written molecule, though some would condense or form dimers, as those of Al and Ga do strongly. Plane-wave PAW DFT, with no zero-point terms. Learned potentials proposed the structures, r²SCAN+rVV10 converged them, and any other method is a single point on those. RPBE has no dispersion term, so can put a state that dispersion binds, as it does a large adsorbed molecule, far too high. This sort missed our check against whether acetylacetone etches oxide powders continuously, a little or not at all, which tests only an order. Over 9 cases, the energy of an atom's whole removal from one flat face in r²SCAN+rVV10 put 7 of 20 like pairs (35%) in the measured order, where the mark was 75% and chance gives 50%. So these energies alone don't tell which oxides an acid etches. No other acid was tested. Split afterwards, 4 of 6 pairs of one valence were right, but only 3 of the other 14. The likely reason is that these energies lack the entropy of the gas that is used up, and so favour a metal that takes more ligands. With two or more ligands on the atom, one search alone can miss a far lower form. "], "members": [{"member": "1", "note": "[surface] + CH₃COOH → [Ga with 1 CH₃COO, 1 H]. The whole face can rebuild to a lower form.", "r²SCAN+rVV10": -3.59, "HSE06-D3(BJ)": -3.51, "rev-vdW-DF2": -3.11, "RPBE": -2.29, "ωB97M-V": -3.55}, {"member": "2", "note": "[Ga with 1 CH₃COO, 1 H] + CH₃COOH → [Ga with 2 CH₃COO, 2 H]. With 2 CH₃COO, 1 of the surface's own O has changed site. That state's energy includes this, on which the methods can differ much. By a learned potential, the surface with 2 CH₃COO on its Ga atom and 2 H on its O atoms is metastable by about 0.3 eV. The whole face can rebuild to a lower form.", "r²SCAN+rVV10": -3.19, "HSE06-D3(BJ)": -3.07, "rev-vdW-DF2": -2.7, "RPBE": -1.65, "ωB97M-V": -3.23}, {"member": "3", "note": "[Ga with 2 CH₃COO, 2 H] + CH₃COOH → [Ga with 3 CH₃COO, 3 H]. With 2 CH₃COO, 1 of the surface's own O has changed site. That state's energy includes this, on which the methods can differ much. With 3 CH₃COO, 1 of the surface's own O has changed site. That state's energy includes this, on which the methods can differ much. With 3 CH₃COO, the Ga atom has moved 3.8 Å from its site, and is already partly removed. By a learned potential, the surface with 2 CH₃COO on its Ga atom and 2 H on its O atoms is metastable by about 0.3 eV. The whole face can rebuild to a lower form.", "r²SCAN+rVV10": -2.04, "HSE06-D3(BJ)": -1.91, "rev-vdW-DF2": -1.77, "RPBE": -1.21, "ωB97M-V": -1.94}], "agreement": {"margin": 0.03, "all methods but RPBE": {"on_each_member's_sign": {"agree": 3, "disagree": 0}, "on_each_pair's_order": {"agree": 3, "disagree": 0}}, "all methods": {"on_each_member's_sign": {"agree": 3, "disagree": 0}, "on_each_pair's_order": {"agree": 3, "disagree": 0}}, "HSE06-D3(BJ) against r²SCAN+rVV10": {"on_each_member's_sign": {"agree": 3, "disagree": 0}, "on_each_pair's_order": {"agree": 3, "disagree": 0}, "mean_difference": 0.11, "mean_absolute_difference_as_percent_of_the_mean_size": 3.7, "mean_absolute_difference_in_changes_between_members_as_percent_of_their_mean_size": 3.2}, "rev-vdW-DF2 against r²SCAN+rVV10": {"on_each_member's_sign": {"agree": 3, "disagree": 0}, "on_each_pair's_order": {"agree": 3, "disagree": 0}, "mean_difference": 0.413, "mean_absolute_difference_as_percent_of_the_mean_size": 14.1, "mean_absolute_difference_in_changes_between_members_as_percent_of_their_mean_size": 14.2}, "ωB97M-V against r²SCAN+rVV10": {"on_each_member's_sign": {"agree": 3, "disagree": 0}, "on_each_pair's_order": {"agree": 3, "disagree": 0}, "mean_difference": 0.0333, "mean_absolute_difference_as_percent_of_the_mean_size": 2.0, "mean_absolute_difference_in_changes_between_members_as_percent_of_their_mean_size": 9.0}, "RPBE against r²SCAN+rVV10": {"on_each_member's_sign": {"agree": 3, "disagree": 0}, "on_each_pair's_order": {"agree": 3, "disagree": 0}, "mean_difference": 1.22, "mean_absolute_difference_as_percent_of_the_mean_size": 41.6, "mean_absolute_difference_in_changes_between_members_as_percent_of_their_mean_size": 45.8}}}]}